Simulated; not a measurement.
{"formula": "SrSF", "space_group": "Cmce", "property": "refractive index and optical absorption", "method": {"name": "r²SCAN by independent particles, moved to HSE06's gap, without excitons, local fields, phonons or spin–orbit coupling", "program": "dft", "known_error": "In our tests on 54 crystals with direct gaps over 1.2 eV, it missed the refractive index measured below the gap by 3% on average, while Abbe numbers were about a quarter too high, and absorption near the edge was often only half the measured."}, "notes": ["Local fields, which are strong in a molecule or a molecular ion, would lower the index most along its bonds, and can halve the birefringence.", "The onsets share the error of HSE06's gap. In our tests on 150 semiconductors to which it gave 1 to 4 eV, HSE06 missed the measured gap by 0.3 eV on average, and was up to about 1 eV too narrow in ionic ones.", "Coordinates of k are in the reciprocal axes of the conventional cell.", "The remaining notes are on the crystal's structure and ground state.", "The gap in r²SCAN is typically 20 to 30% too narrow, by our tests."], "values": {"refractive_index_at_long_wavelengths": 1.92, "electronic_permittivity": 3.7, "refractive_index_at_589_nm": 1.98, "refractive_index_at_589_nm_by_polarisation": {"along a": 1.81, "along b": 2.05, "along c": 2.05}, "birefringence_at_long_wavelengths": 0.206, "birefringence_at_589_nm": 0.241, "abbe_number": 24, "onset_of_direct_absorption_at_1_per_μm_eV": 3.56, "onset_above_band_gap_eV": 0.84, "onset_of_direct_absorption_at_10_per_μm_eV": 5.68, "direct_absorption_at_589_nm_per_μm": 0, "efficiency_of_an_ideal_solar_cell_0.5_μm_thick_by_direct_absorption_percent": 0.9}, "structure": {"cell": {"a": 13.201, "b": 6.047, "c": 6.042}, "sites": [["Sr", "8d", 0.1489, 0, 0], ["S", "8f", 0, 0.1234, 0.3766], ["F", "8e", 0.25, 0.2573, 0.25]], "relaxed_in": "r²SCAN", "starting_structure": "a calculated one from the Alexandria database"}, "ground_state": {"method": "r²SCAN", "program": "dft", "energy_above_hull_meV_per_atom": 13, "magnetic_order": "none"}, "notes_on_the_results": {"notes": ["Every transition is moved up by 0.76 eV, which makes the least direct gap 3.38 eV, as in HSE06. The band gap in HSE06 is 2.72 eV, and without phonons nothing is absorbed between the two.", "The transition across r²SCAN's least direct gap, at a point near k = (1, 0.2, 0.2), is weak: its Kane energy 2|p|²/m is 0.02 eV, as a mean over polarisations (0.00 along a, 0.03 along b and 0.03 along c). The first transition at that point whose mean Kane energy is 1 eV or more lies 2.54 eV higher.", "Some polarisation reaches 1 per μm at 3.44 eV, and at 5.04 eV all of them do, a spread of 1.59 eV. By axis, it is first reached at 5.04 eV along a, 3.45 eV along b and 3.44 eV along c.", "Up to 10 eV, the mean ε₂, smoothed, has peaks of 8.9 at 5.9 eV and 6.1 at 8.5 eV.", "Sunlight (AM1.5G) offers 3.8 mA/cm² above the band gap of 2.72 eV, of which a film 500 nm thick on a mirror, with no reflection at its front, absorbs 0.4 by direct transitions. With only the radiative loss of a perfect absorber with that gap, a film's efficiency would be 0.9%. With so indirect a gap a real film also absorbs with a phonon's help, as silicon does, and could be far more efficient."]}, "run_times": {"this_property": ["HSE06 single point with band energies (12 atoms, 36 k-points, bands at 6 k-points): 17 s on 16 vCPUs (AMD EPYC).", "r²SCAN single point with independent-particle optics, 2 runs (12 atoms, 96 k-points): 13 s (1 k-point for the optics, 43 empty bands) and 4.1 min (67 empty bands) on 4 vCPUs (AMD EPYC).", "Together these used 22 vCPU-minutes."]}}